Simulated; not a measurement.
{"material": "amorphous Si₇₂Ti₁₆Al₁₂ oxide", "family": "silicate glasses and oxynitrides", "design": {"base": "Si", "second": "Al", "second_percent": 12, "third": "Ti", "third_percent": 16, "fourth": null, "fourth_percent": 0, "nitrogen": 0}, "nominal_atomic_percent": {"Al": 4.08, "O": 65.99, "Si": 24.49, "Ti": 5.44}, "method": "One cell of this glass, which learned potentials quenched from the melt and DFT then relaxed. One cell's values scatter about the glass's. Springs kept the hot anions from pairing. So fast a quench leaves more disorder than a real glass has, and the composition may really crystallise or unmix. VASP then calculated the cells in r²SCAN+rVV10 at one k-point, without spin. A learned potential proposes how the ions follow a strain or a field, and directions in which it slides are pinned. That can leave one cell's modulus a fifth too high. The moduli are Voigt's averages, an upper bound. Neighbours are counted within 1.32 times the cation's usual distance to its three nearest anions, and their means are over the cations. The mean bond length averages each kind of bond's median. The formation energy is from the elements' crystals and molecules, with no correction. The electrons' responses are plain r²SCAN's. The spectrum is of independent electrons on a finer mesh, with the empty bands raised by HSE06's shift. Tauc's line is fitted where α is 30,000 to 200,000 per cm, and no gap is given where it ends well below the cells' lowest transitions. The index is at 633 nm, from ε∞ in a finite field, with that spectrum's dispersion.", "check_against_measurements": {"summary": "Against measurements on dense films and bulk glasses of oxides and oxynitrides, this method's mean error, and its root-mean-square error in a change, were: density 1% low and 5% (45 cases); Young's modulus 18% low and 21% (29 cases); index 1% high and 3% (34 cases); dielectric constant κ 3% low and 37% (76 cases); Tauc gap 13% low and 23% (31 cases, and 1 with no value). Over amorphous materials of all sorts, they were 1% high and 2% for 50 bond lengths, and 1% high and 13% for 53 coordination numbers. No formation energy or thermal conductivity was compared.", "properties": {"density": {"bar": "met", "least_change_taken_as_resolved": "12%"}, "Young's modulus": {"bar": "missed, with an error in a change of 21% (23% among films), against a bar of 11% and 64% for predicting no change", "least_change_taken_as_resolved": "26%"}, "refractive index": {"bar": "missed, with an error in a change of 4.1% among films, against a bar of 3.5% and 19% for predicting no change", "least_change_taken_as_resolved": "7%"}, "dielectric constant κ": {"bar": "missed, with an error in a change of 37% (45% among films), against a bar of 15% and 90% for predicting no change", "least_change_taken_as_resolved": "57%"}, "Tauc gap": {"bar": "missed, with an error in a change of 23%, against a bar of 9% and 39% for predicting no change", "least_change_taken_as_resolved": "26%"}, "mean bond length": {"bar": "missed, with an error in a change of 2.7% among films, against a bar of 2% and 22% for predicting no change", "least_change_taken_as_resolved": "4%"}, "mean coordination number": {"bar": "missed, with an error in a change of 13% (15% among films), against a bar of 10% and 69% for predicting no change", "least_change_taken_as_resolved": "17%"}}}, "atoms_in_the_cell": {"Al": 4, "O": 66, "Si": 25, "Ti": 5}, "density_g_per_cm3": 2.454, "youngs_modulus_gpa": 72.77, "mean_coordination": 4.029, "mean_bond_length_angstrom": 1.661, "formation_energy_ev_per_atom": -3.009, "bulk_modulus_gpa": 39.516, "shear_modulus_gpa": 30.497, "failures": [], "structure_from_the_learned_potential": {"cubic_cell_side_angstrom": 11.248, "positions_angstrom": {"Al": [[4.57, 3.694, 11.153], [10.589, 4.635, 8.516], [0.306, 10.243, 1.039], [8.556, 11.102, 5.656]], "O": [[4.483, 4.224, 3.306], [2.144, 5.571, 3.657], [0.048, 6.05, 9.213], [6.141, 6.379, 9.605], [10.785, 11.124, 11.012], [11.11, 10.473, 7.803], [5.388, 2.49, 7.071], [6.054, 8.332, 4.725], [5.436, 3.26, 9.711], [1.222, 1.542, 9.902], [7.146, 0.706, 6.227], [8.874, 8.66, 3.359], [3.254, 2.445, 8.51], [10.307, 7.986, 7.181], [1.175, 8.379, 8.617], [2.221, 6.193, 7.644], [4.458, 6.871, 3.303], [3.197, 7.969, 1.149], [3.453, 8.932, 4.67], [7.916, 6.934, 7.606], [10.237, 0.272, 5.631], [5.06, 9.414, 2.605], [6.026, 7.57, 0.718], [4.923, 9.745, 10.66], [9.652, 4.686, 0.824], [6.111, 2.109, 3.654], [2.988, 3.039, 11.122], [1.185, 1.366, 6.688], [5.569, 2.738, 1.206], [10.028, 8.917, 9.667], [6.254, 0.733, 10.752], [3.636, 0.634, 10.34], [9.503, 3.83, 9.571], [9.877, 5.258, 7.036], [8.846, 2.483, 3.579], [3.519, 1.904, 2.599], [1.408, 0.613, 1.201], [8.54, 9.655, 0.649], [2.229, 6.822, 10.349], [9.085, 7.188, 0.188], [8.034, 2.685, 0.057], [1.066, 6.296, 1.447], [8.162, 9.519, 6.267], [10.988, 6.942, 3.695], [8.768, 6.955, 5.283], [0.842, 8.72, 0.589], [11.118, 4.459, 3.039], [3.898, 5.723, 5.523], [2.313, 3.842, 6.233], [8.046, 0.009, 3.922], [0.534, 3.498, 8.087], [5.33, 11.197, 8.398], [7.229, 5.347, 0.583], [7.524, 8.571, 9.725], [4.314, 4.743, 7.843], [4.073, 0.062, 5.632], [10.51, 10.522, 2.416], [5.916, 8.268, 7.593], [0.9, 1.921, 3.352], [8.648, 6.208, 2.671], [7.471, 0.917, 1.801], [2.452, 10.997, 3.455], [1.485, 10.292, 5.744], [4.648, 5.339, 0.307], [10.674, 2.457, 0.401], [11.088, 3.23, 5.523]], "Si": [[0.357, 11.24, 6.454], [1.794, 7.43, 0.536], [3.121, 5.134, 6.825], [5.969, 6.146, 11.216], [9.469, 3.423, 11.086], [5.047, 11.196, 9.979], [4.878, 2.751, 2.789], [10.951, 8.961, 8.34], [7.609, 1.493, 3.349], [6.858, 1.762, 0.539], [6.806, 7.541, 8.731], [9.377, 7.175, 3.737], [4.718, 8.389, 3.831], [0.996, 2.977, 6.683], [3.734, 5.566, 3.925], [4.67, 3.245, 8.297], [8.828, 8.606, 10.688], [2.886, 10.434, 4.943], [9.387, 6.72, 6.837], [0.718, 5.832, 2.948], [1.423, 6.799, 8.935], [2.096, 1.102, 2.671], [2.768, 1.949, 9.959], [8.659, 5.909, 1.074], [0.325, 1.231, 11.173]], "Ti": [[4.749, 8.785, 0.925], [8.815, 10.169, 2.384], [10.701, 2.92, 3.844], [5.464, 0.717, 6.744], [7.089, 8.187, 6.151]]}}, "structure_relaxed_by_dft": {"cubic_cell_side_angstrom": 11.251, "positions_angstrom": {"Al": [[4.56, 3.712, 11.156], [10.602, 4.637, 8.515], [0.311, 10.241, 1.046], [8.547, 11.093, 5.653]], "O": [[4.48, 4.233, 3.303], [2.155, 5.597, 3.659], [0.038, 6.062, 9.212], [6.165, 6.385, 9.619], [10.808, 11.098, 10.998], [11.12, 10.475, 7.812], [5.39, 2.489, 7.068], [6.068, 8.372, 4.72], [5.43, 3.261, 9.721], [1.205, 1.565, 9.906], [7.132, 0.681, 6.225], [8.902, 8.671, 3.374], [3.254, 2.442, 8.51], [10.329, 7.989, 7.179], [1.188, 8.379, 8.62], [2.209, 6.178, 7.644], [4.485, 6.881, 3.309], [3.2, 7.947, 1.158], [3.453, 8.934, 4.665], [7.949, 6.941, 7.635], [10.228, 0.26, 5.635], [5.053, 9.439, 2.598], [6.031, 7.591, 0.724], [4.899, 9.731, 10.635], [9.645, 4.675, 0.819], [6.107, 2.104, 3.651], [2.979, 3.059, 11.117], [1.176, 1.364, 6.698], [5.557, 2.747, 1.201], [10.047, 8.898, 9.672], [6.23, 0.724, 10.768], [3.619, 0.641, 10.358], [9.527, 3.816, 9.566], [9.889, 5.257, 7.036], [8.857, 2.483, 3.576], [3.513, 1.913, 2.593], [1.402, 0.622, 1.199], [8.581, 9.662, 0.658], [2.225, 6.81, 10.354], [9.081, 7.182, 0.19], [8.006, 2.702, 0.028], [1.057, 6.28, 1.441], [8.178, 9.508, 6.269], [10.999, 6.939, 3.707], [8.78, 6.961, 5.294], [0.842, 8.711, 0.604], [11.126, 4.458, 3.039], [3.906, 5.727, 5.528], [2.327, 3.831, 6.224], [8.048, 0.012, 3.917], [0.56, 3.517, 8.086], [5.317, 11.215, 8.401], [7.218, 5.351, 0.611], [7.537, 8.59, 9.732], [4.311, 4.741, 7.851], [4.058, 0.074, 5.628], [10.529, 10.541, 2.427], [5.937, 8.253, 7.588], [0.899, 1.921, 3.358], [8.659, 6.208, 2.683], [7.47, 0.941, 1.793], [2.454, 10.997, 3.442], [1.478, 10.297, 5.736], [4.64, 5.358, 0.302], [10.631, 2.419, 0.412], [11.09, 3.227, 5.528]], "Si": [[0.351, 11.239, 6.455], [1.793, 7.418, 0.541], [3.125, 5.131, 6.824], [5.97, 6.16, 11.232], [9.458, 3.413, 11.083], [5.024, 11.196, 9.983], [4.876, 2.757, 2.79], [10.966, 8.962, 8.344], [7.611, 1.497, 3.346], [6.841, 1.773, 0.53], [6.828, 7.548, 8.741], [9.388, 7.178, 3.747], [4.726, 8.407, 3.825], [1.005, 2.976, 6.681], [3.746, 5.581, 3.926], [4.674, 3.241, 8.299], [8.844, 8.606, 10.696], [2.879, 10.436, 4.935], [9.402, 6.724, 6.848], [0.725, 5.831, 2.951], [1.426, 6.797, 8.937], [2.093, 1.105, 2.669], [2.756, 1.957, 9.963], [8.659, 5.903, 1.083], [0.313, 1.221, 11.171]], "Ti": [[4.738, 8.797, 0.922], [8.836, 10.172, 2.393], [10.706, 2.922, 3.846], [5.448, 0.717, 6.745], [7.1, 8.176, 6.14]]}}, "run_times": ["melt and quench on the learned potential PET-MAD-S 1.6 (with VASP's single points, to correct its pressure), 6 runs (97 to 100 atoms): 7,758 to 8,314 s each on 4 vCPUs (AMD EPYC).", "r²SCAN+rVV10 relaxation in VASP, 6 runs (97 to 100 atoms): 368 to 2,420 s each on 16 vCPUs (AMD EPYC, Intel Xeon).", "r²SCAN response to a field in VASP, 4 runs (97 to 100 atoms): 1,287 to 2,183 s each on 16 vCPUs (AMD EPYC).", "r²SCAN+rVV10 force constants in VASP, 4 runs (97 to 100 atoms): 740 to 1,222 s each on 16 vCPUs (AMD EPYC, Intel Xeon).", "r²SCAN+rVV10 elastic constants in VASP, 4 runs (97 to 100 atoms): 737 to 1,630 s each on 16 vCPUs (AMD EPYC, Intel Xeon).", "HSE06 levels in VASP, 4 runs (97 to 100 atoms): 97 to 184 s each on 16 vCPUs (AMD EPYC).", "r²SCAN optical spectrum in VASP, 4 runs (97 to 100 atoms): 381 to 937 s each on 16 vCPUs (AMD EPYC, Intel Xeon).", "r²SCAN response to a field in VASP (again, by damped steps, as the Born charges had missed their sum rule), 3 runs (100 atoms): 1,617 to 2,883 s each on 16 vCPUs (AMD EPYC, Intel Xeon).", "r²SCAN+rVV10 elastic constants in VASP, with no result, 2 runs: 1,397 to 1,668 s each on 16 vCPUs (AMD EPYC)."]}